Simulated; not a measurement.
{"formula": "Rb3Tl3PbCl8", "space_group": "R-3m", "property": "refractive index and optical absorption", "method": {"name": "r²SCAN+rVV10 by independent particles, moved to HSE06's gap, without excitons, local fields, phonons or spin–orbit coupling", "program": "dft", "known_error": "In our tests on 54 crystals with direct gaps over 1.2 eV, it missed the refractive index measured below the gap by 3% on average, while Abbe numbers were about a quarter too high, and absorption near the edge was often only half the measured."}, "notes": ["If p, d or f levels of Tl and Pb form a band edge, spin–orbit coupling mixes them, which can brighten a weak or forbidden transition, though not one that parity forbids, and can shrink the spread between polarisations.", "The onsets share the error of HSE06's gap. In our tests on ten halides of Tl or Pb, HSE06 without spin–orbit coupling missed the measured gap by 0.3 eV on average, either way.", "In our tests on five halides of Tl or Pb, HSE06's gap with the coupling was 0.4 to 1.0 eV narrower than the measured one.", "Coordinates of k are in the reciprocal axes of the conventional cell.", "The remaining notes are on the crystal's structure and ground state.", "Without spin–orbit coupling, the gap in r²SCAN+rVV10 of a halide of Tl or Pb is typically about 10% too narrow.", "With spin–orbit coupling a gap in r²SCAN+rVV10 is usually too narrow, so it needn't be nearer the real one than the gap without."], "caution": "Some of these results are doubtful; see the notes after them.", "structure": {"cell": {"a": 9.007, "c": 22.769}, "sites": [["Rb", "9d", 0.5, 0, 0.5], ["Tl", "9e", 0.5, 0, 0], ["Pb", "3a", 0, 0, 0], ["Cl", "6c", 0, 0, 0.2515], ["Cl", "18h", 0.1511, 0.8489, 0.0744]], "relaxed_in": "r²SCAN+rVV10", "starting_structure": "a calculated one from the Alexandria database"}, "values": {"refractive_index_at_long_wavelengths": 1.78, "electronic_permittivity": 3.18, "refractive_index_at_589_nm": 1.83, "refractive_index_at_589_nm_by_polarisation": {"across c": 1.83, "along c": 1.82}, "birefringence_at_long_wavelengths": 0.011, "birefringence_at_589_nm": 0.013, "abbe_number": 26, "onset_of_direct_absorption_at_1_per_μm_eV": 4.75, "onset_above_band_gap_eV": 0.27, "onset_of_direct_absorption_at_10_per_μm_eV": 5.28, "direct_absorption_at_589_nm_per_μm": 0, "efficiency_of_an_ideal_solar_cell_0.5_μm_thick_by_direct_absorption_percent": 0.0}, "ground_state": {"method": "r²SCAN+rVV10", "program": "dft", "energy_above_hull_meV_per_atom": 47, "magnetic_order": "none"}, "notes_on_the_results": {"notes": ["Every transition is moved up by 0.61 eV, which makes the least direct gap 4.48 eV, as in HSE06. That is also its band gap.", "The transition across r²SCAN+rVV10's least direct gap, at the zone-boundary point k = (0, 0, 1.5), is weak: its Kane energy 2|p|²/m is 0.03 eV, as a mean over polarisations (0.00 across c and 0.08 along c). The first transition at that point whose mean Kane energy is 1 eV or more lies 0.20 eV higher.", "Some polarisation reaches 1 per μm at 4.68 eV, and at 5.08 eV all of them do, a spread of 0.40 eV. By axis, it is first reached at 5.08 eV across c and 4.68 eV along c.", "Up to 11 eV, the mean ε₂, smoothed by 0.1 eV, has 5 peaks, of which the lowest in energy and the most prominent are 2.4 at 5.7 eV, 7.2 at 6.7 eV, 4.4 at 7.9 eV and 2.0 at 10.5 eV.", "Spin–orbit coupling, which is left out, narrows the least direct gap by 0.30 eV, and may move the onsets by as much."]}, "run_times": {"this_property": ["HSE06 single point (15 atoms, 2×2×2 k-mesh): 13 s on 16 vCPUs (Intel Xeon).", "r²SCAN+rVV10 single point with independent-particle optics (15 atoms, 3×3×3 k-mesh, 159 bands, k·p interpolation between the k-points): 68 s on 4 vCPUs (Intel Xeon).", "r²SCAN+rVV10 single point with independent-particle optics (15 atoms, 3×3×3 k-mesh, 1 k-point for the optics, 43 empty bands): 49 s on 4 vCPUs (Intel Xeon).", "Together these used 11 vCPU-minutes."]}}